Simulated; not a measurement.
{"formula": "C16H16O5", "space_group": "C2", "property": "orbital make-up of the electronic states", "method": {"name": "r²SCAN+rVV10, with Löwdin's projections of the states", "program": "our DFT code", "known_error": "In our tests on 61 crystals, our DFT code and VASP agreed within 0.05 eV on a centre and 1 point on a share nine times in ten, but another choice of orbitals often changes a share by 10 to 60% of itself, and typically moves a centre by 0.1 eV, or by 0.3 for an early metal's d and 0.7 for a metal's p."}, "notes": ["Our DFT code projects the states on free atoms' orbitals, made orthogonal by Löwdin's method, and our own script averages over energy, so counts and shares are approximate.", "A shell's centre is the mean energy of the middle 80% of its filled states, over all its element's atoms, and its marks are the means around their 10% and 90% points. Its count includes its share of the bonds, so a formally empty shell has one too.", "Energies are from the valence-band top, and states are counted down to −12 eV. A shell may have gaps between its marks, so its centre is a mean and needn't be a level. Weight in a distant band can pull a mark far out, and the centre too.", "The shares of the highest filled and the lowest empty state are means over any states that are degenerate with them. Those within 0.3 eV can differ, since a flatter band nearby can outweigh that state.", "The rest of the states lies in shells that aren't named, such as most elements' outer s, or in no orbital, as between the atoms.", "The remaining notes are on the crystal's structure and ground state.", "In a crystal of molecules, the gap in r²SCAN+rVV10 was typically 35 to 45% narrower than by G₀W₀ in our tests."], "caution": "Some of these results are doubtful; see the notes after them.", "structure": {"cell": {"a": 16.875, "b": 7.827, "c": 12.545, "beta": 131.51}, "sites": [["C", "4c", 0.004, 0, 0.3099], ["C", "4c", 0.0219, 0.5814, 0.8734], ["C", "4c", 0.0296, 0.7339, 0.2275], ["C", "4c", 0.0337, 0.4891, 0.3416], ["C", "4c", 0.0543, 0.8597, 0.8036], ["C", "4c", 0.0758, 0.921, 0.4562], ["C", "4c", 0.0963, 0.6504, 0.3737], ["C", "4c", 0.1099, 0.9192, 0.9523], ["C", "4c", 0.1137, 0.7629, 0.4842], ["C", "4c", 0.117, 0.081, 0.9947], ["C", "4c", 0.1218, 0.6208, 0.0208], ["C", "4c", 0.1357, 0.7761, 0.8008], ["C", "4c", 0.1564, 0.7827, 0.0582], ["C", "4c", 0.1562, 0.1159, 0.1372], ["C", "4c", 0.2042, 0.5895, 0.4269], ["C", "4c", 0.2451, 0.8435, 0.2054], ["H", "4c", 0.0328, 0.5194, 0.12], ["H", "4c", 0.0351, 0.2121, 0.6554], ["H", "4c", 0.0517, 0.0755, 0.2955], ["H", "4c", 0.0797, 0.8038, 0.216], ["H", "4c", 0.0936, 1.0003, 0.541], ["H", "4c", 0.086, 0.1893, 0.9235], ["H", "4c", 0.0967, 0.7243, 0.6955], ["H", "4c", 0.1647, 0.7117, 0.5912], ["H", "4c", 0.1586, 0.5184, 0.0987], ["H", "4c", 0.1799, 0.6749, 0.8795], ["H", "4c", 0.1912, 0.8736, 0.8235], ["H", "4c", 0.1957, 0.5053, 0.3504], ["H", "4c", 0.1876, 0.383, 0.7838], ["H", "4c", 0.2461, 0.5202, 0.5267], ["H", "4c", 0.2279, 0.2496, 0.7127], ["H", "4c", 0.2519, 0.7005, 0.4474], ["O", "4c", 0.0435, 0.3949, 0.4263], ["O", "4c", 0.0357, 0.4552, 0.7991], ["O", "4c", 0.0723, 0.1074, 0.7089], ["O", "4c", 0.1391, 0.2481, 0.1701], ["O", "4c", 0.2111, 0.9913, 0.2369]], "relaxed_in": "r²SCAN+rVV10", "starting_structure": "a measured one from the Crystallography Open Database"}, "values": {"filled_shells": {"C 2p": {"electrons_per_atom": 2.7, "centre_eV": -4.9, "lower_mark_eV": -9.3, "upper_mark_eV": -1.2}, "H 1s": {"electrons_per_atom": 0.7, "centre_eV": -5.28, "lower_mark_eV": -10.2, "upper_mark_eV": -2.1}, "O 2p": {"electrons_per_atom": 4.5, "centre_eV": -3.85, "lower_mark_eV": -8.2, "upper_mark_eV": -0.9}}, "shares_within_0.3_eV_of_the_valence_band_top_percent": {"C 2p": 73, "O 2p": 19, "H 1s": 5, "the rest": 2}, "shares_within_0.3_eV_of_the_conduction_band_bottom_percent": {"C 2p": 80, "O 2p": 13, "H 1s": 2, "the rest": 4}, "shares_of_the_highest_filled_state_percent": {"C 2p": 88, "O 2p": 6, "H 1s": 4, "the rest": 2}, "shares_of_the_lowest_empty_state_percent": {"C 2p": 80, "O 2p": 12, "H 1s": 3, "the rest": 5}}, "ground_state": {"method": "r²SCAN+rVV10", "program": "our DFT code", "energy_above_hull_meV_per_atom": 221, "magnetic_order": "none"}, "notes_on_the_results": {"notes": ["What a shell has below the lowest energy that is counted, as in the 2s bands of N, O and F, is left out, so its count can be short. That limit may run through a band here, so the marks and centres of H 1s may depend on it.", "The remaining notes are on the crystal's structure and ground state.", "Its volume ends 7% smaller than in the measured structure from which it began. The calculation leaves out thermal and zero-point expansion."]}, "run_times": {"this_property": ["Our DFT code, r²SCAN+rVV10 single point with density of states (74 atoms, 4×4×4 k-mesh, 9×9×9 k-mesh for the density of states): 11 min on 16 vCPUs (Intel Xeon)."]}}